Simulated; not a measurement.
{"material": "amorphous SiO₂/largely crystalline HfO₂ with an oxide layer of 75% Tc and 25% Zr", "family": "dipole layers between amorphous silica and largely crystalline hafnia", "design": {"dopant": "Tc", "codopant": "Zr", "share": 25}, "added_cations_1e14_per_cm2": {"Tc": 5.44, "Zr": 1.81}, "method": "Learned potentials made this structure. NEP89 quenched the two films, and PET-MAD relaxed them, and then, with every mass set to 25 u, melted the middle of the stack at 5000 K, held it at 3200 K for 4.5 ps, cooled it to 1400 K in 9 ps and then to 100 K, and relaxed it. r²SCAN at 500 eV (PAW, Γ point, dipole correction) then relaxed it for up to 12 steps, towards 0.12 eV/Å. Atoms tagged 0 stayed where the potentials put them, and those tagged 2 moved as one body. The undoped stacks' and crystalline oxides' values were calculated beforehand in the DFT code, with the same PAW files. A threshold shift is the vacuum step of a blank, which is the same stack with a layer of HfO₂, less this stack's. In trials with Tc alone, no chain of bonds joined the silica to the hafnia in 8 of 11 cells. The shift of such a cell is that of two separate faces with the oxide between them, and not of a bonded gate stack.", "check_against_measurements": "This method missed its check: for six elements, differences between mean shifts were 0.32 V off, where 0.25 was allowed and predicting no change gives 0.44. That supports a large change's direction, and not its size. The other quantities are unchecked. No measured shift was compared for Tc. No measured shift was compared for Zr.", "limits": "There is no silicon channel, gate metal or fixed charge, and the layer was put at the interface by hand. The potentials have no explicit long-range electrostatics. PET-MAD's energies favour large dipoles more than r²SCAN's do, so it probably exaggerates differences between layers. The slab's free faces can set its gap. The melt's height is fixed by an assumed volume for each oxide, which the added thickness mostly repeats.", "note": "This is one small glass. Its step scatters from glass to glass by 0.6 to 1.2 V, depending on the layer, so only the mean of many is a prediction. A state's shares are as the DFT code divides it among the atoms, and another division would give other shares.", "zero_of_the_shifts": "The blank only adds HfO₂ to HfO₂, which should shift nothing, yet its vacuum step lies 0.26 ± 0.05 V from that of the stack with no layer, for an unknown cause. So the zero of these shifts is unsure by about that much, and those from the blank were mostly more negative than the measured ones. This layer's mean shift is negative from the blank and positive from the stack with no layer, so the calculation doesn't show which way it moves a threshold.", "r2SCAN": {"vacuum_step_hafnia_less_silica_eV": -0.381, "slab_gap_eV": 1.335, "highest_filled_state_shares": {"Si": 0.0, "O": 0.95, "Hf": 0.05, "Tc": 0.0, "Zr": 0.0}, "lowest_empty_state_shares": {"Si": 0.0, "O": 0.47, "Hf": 0.03, "Tc": 0.5, "Zr": 0.0}, "threshold_shift_V": -0.015, "largest_force_left_eV_per_angstrom": 0.244, "dopants": {"Tc": {"effective_coordination_number": 4.1, "oxygen_bond_angstrom": 1.74, "share_of_its_oxygens_on_Si": 0.0, "share_of_its_oxygens_on_Hf": 0.59}, "Zr": {"effective_coordination_number": 4.86, "oxygen_bond_angstrom": 2.041, "share_of_its_oxygens_on_Si": 0.45, "share_of_its_oxygens_on_Hf": 0.45}}, "Si_O_Si_bridges": 44, "oxygens_on_one_Si": 8, "O_O_bonds": 0}, "structure_from_the_learned_potentials": {"cell_angstrom": [10.5, 10.5, 33.0], "elements": "Si O O Si Si Si Si O O Si Si O Si O O O O O O Si O O Si O O O O Si O Si O Si O O O O O O Si O O O Si O Si O Si Si O Si O Si Si O O Si O O O O O O O Si O Si O O O O O O O O O O Hf O O O O O O Hf Hf O Hf Hf Hf Hf O Hf O O Hf Hf Hf O O O O O O Hf Hf O O O O O O O Hf O O Hf O O O O O Hf O Hf O O O O O O O Hf O Hf O Hf Hf O O O Hf O Hf Hf O O O O O O O O O Tc O O Tc O Tc O Tc Tc O O Tc O Zr O Zr O O O O O O O O", "tags": "111001111100101010001101100110101000101010111000011100101001101101110101111211211211111112111211211121221121112122111221211122121221121121112211111111111111111111111111111111111", "positions_angstrom": [[0.294, 0.802, 13.066], [1.243, 4.04, 13.941], [3.178, 8.159, 11.818], [3.596, 3.694, 6.83], [5.059, 10.08, 8.65], [6.438, 4.703, 11.802], [2.691, 3.418, 14.524], [9.852, 10.146, 12.477], [9.934, 2.2, 13.119], [1.784, 7.313, 11.761], [6.963, 6.134, 8.417], [6.933, 4.547, 8.708], [9.836, 9.257, 11.13], [4.485, 0.013, 5.439], [5.859, 5.298, 16.105], [4.47, 0.942, 7.953], [1.56, 1.052, 12.055], [0.477, 1.61, 8.097], [4.698, 9.013, 7.502], [1.615, 8.083, 7.288], [5.021, 4.516, 10.942], [10.207, 5.812, 9.552], [4.222, 6.594, 6.782], [0.105, 4.241, 11.591], [7.552, 3.72, 11.068], [10.227, 4.294, 7.439], [6.672, 10.283, 8.816], [4.32, 9.256, 11.493], [3.338, 2.479, 13.384], [5.058, 1.201, 6.436], [6.413, 4.402, 13.375], [3.952, 9.093, 6.038], [9.926, 10.31, 9.892], [4.401, 7.62, 5.502], [2.312, 8.982, 6.079], [0.42, 6.954, 7.216], [4.212, 8.491, 14.962], [8.428, 6.353, 7.714], [4.444, 3.321, 9.918], [5.656, 6.439, 7.525], [0.613, 8.253, 11.12], [4.059, 3.789, 8.377], [3.116, 1.509, 12.095], [3.4, 2.391, 10.75], [7.147, 3.201, 9.58], [4.502, 2.638, 5.986], [7.608, 0.792, 7.917], [0.862, 3.185, 7.914], [8.03, 2.126, 8.789], [7.014, 7.684, 11.077], [0.967, 7.948, 15.445], [0.834, 4.944, 10.338], [9.959, 5.845, 7.955], [2.048, 3.235, 6.813], [8.438, 8.43, 11.193], [10.395, 0.1, 8.35], [6.778, 7.29, 9.533], [1.39, 3.783, 9.34], [3.802, 5.15, 6.181], [4.238, 9.666, 9.938], [4.054, 0.175, 12.262], [8.996, 0.065, 7.488], [9.363, 4.755, 13.932], [4.279, 5.171, 16.339], [0.916, 9.347, 8.089], [10.328, 3.742, 13.082], [5.757, 2.395, 9.738], [5.81, 8.611, 11.712], [6.688, 1.162, 6.601], [1.981, 5.991, 10.796], [2.917, 7.122, 7.697], [7.002, 6.228, 11.772], [1.063, 3.887, 19.169], [9.853, 9.741, 22.728], [9.332, 5.08, 22.703], [6.717, 0.174, 27.561], [2.201, 5.2, 18.292], [8.902, 7.632, 17.882], [8.647, 5.951, 25.921], [3.827, 2.278, 23.489], [2.854, 2.78, 21.098], [9.911, 3.91, 25.179], [3.335, 0.881, 19.198], [2.658, 8.39, 16.461], [7.386, 5.251, 14.869], [6.652, 5.621, 21.91], [2.747, 0.799, 21.976], [5.17, 6.52, 23.096], [0.124, 2.31, 24.254], [5.245, 5.751, 26.43], [1.176, 3.561, 22.898], [5.569, 2.181, 24.66], [6.31, 8.236, 23.646], [3.558, 9.342, 26.389], [5.596, 9.593, 22.379], [10.31, 5.865, 24.43], [7.584, 7.529, 25.214], [3.625, 7.219, 24.151], [4.812, 1.324, 21.42], [0.896, 7.131, 22.687], [6.63, 4.752, 27.404], [4.516, 7.865, 21.709], [0.35, 7.452, 25.685], [5.477, 9.793, 26.37], [2.422, 7.518, 21.364], [9.088, 7.541, 23.753], [7.391, 2.617, 25.471], [7.582, 7.865, 21.317], [3.887, 10.192, 23.398], [6.274, 5.923, 24.704], [1.969, 2.414, 25.305], [6.478, 6.732, 19.031], [2.722, 0.486, 25.133], [6.043, 7.821, 26.541], [8.464, 4.665, 16.743], [9.703, 7.947, 21.638], [4.017, 4.718, 22.63], [6.363, 0.206, 24.753], [4.603, 4.038, 25.407], [7.701, 4.541, 20.115], [3.491, 6.482, 26.932], [2.84, 3.984, 24.325], [6.207, 3.067, 22.762], [8.985, 0.698, 21.573], [8.526, 9.208, 25.832], [9.87, 0.742, 25.276], [7.174, 0.217, 21.921], [8.882, 2.338, 27.51], [3.55, 8.656, 18.387], [1.818, 5.577, 24.898], [4.438, 1.228, 25.957], [0.722, 3.124, 20.895], [9.882, 2.284, 16.16], [8.159, 0.867, 26.391], [0.56, 0.744, 18.142], [10.15, 9.214, 24.686], [8.284, 3.994, 26.606], [8.982, 2.169, 23.081], [1.463, 0.779, 23.47], [0.759, 8.009, 20.321], [2.441, 7.61, 25.688], [1.436, 9.541, 25.437], [8.055, 3.818, 22.033], [0.84, 9.938, 19.573], [3.614, 4.683, 14.902], [2.514, 9.579, 20.958], [9.21, 6.515, 20.105], [0.785, 0.42, 14.528], [5.43, 0.223, 17.54], [7.762, 2.186, 18.021], [6.748, 7.148, 14.276], [1.35, 6.737, 13.189], [2.306, 2.672, 15.872], [9.842, 8.224, 16.643], [5.44, 9.746, 20.1], [9.196, 9.699, 16.198], [8.351, 2.922, 16.635], [9.212, 6.93, 15.405], [4.623, 3.127, 21.605], [0.846, 8.628, 17.716], [5.971, 8.509, 15.1], [4.437, 10.149, 18.76], [2.654, 6.173, 19.968], [2.816, 10.326, 16.492], [7.459, 6.322, 20.315], [5.219, 3.83, 20.234], [0.492, 6.0, 14.845], [6.569, 9.949, 14.5], [1.286, 1.072, 16.347], [6.398, 8.374, 16.712], [3.791, 4.257, 17.587], [7.262, 2.806, 15.319], [9.243, 2.651, 20.728], [0.858, 1.113, 20.918], [9.466, 9.743, 20.211], [1.024, 5.543, 16.684], [3.527, 6.569, 16.754]]}, "structure_after_r2SCAN": {"cell_angstrom": [10.5, 10.5, 33.0], "elements": "Si O O Si Si Si Si O O Si Si O Si O O O O O O Si O O Si O O O O Si O Si O Si O O O O O O Si O O O Si O Si O Si Si O Si O Si Si O O Si O O O O O O O Si O Si O O O O O O O O O O Hf O O O O O O Hf Hf O Hf Hf Hf Hf O Hf O O Hf Hf Hf O O O O O O Hf Hf O O O O O O O Hf O O Hf O O O O O Hf O Hf O O O O O O O Hf O Hf O Hf Hf O O O Hf O Hf Hf O O O O O O O O O Tc O O Tc O Tc O Tc Tc O O Tc O Zr O Zr O O O O O O O O", "tags": "111001111100101010001101100110101000101010111000011100101001101101110101111211211211111112111211211121221121112122111221211122121221121121112211111111111111111111111111111111111", "positions_angstrom": [[0.375, 0.849, 13.101], [1.427, 4.053, 14.013], [3.21, 8.18, 11.862], [3.596, 3.694, 6.83], [5.059, 10.08, 8.65], [6.437, 4.696, 11.769], [2.872, 3.383, 14.532], [9.897, 10.231, 12.482], [10.056, 2.273, 13.206], [1.811, 7.339, 11.791], [6.963, 6.134, 8.417], [6.933, 4.547, 8.708], [9.856, 9.289, 11.169], [4.485, 0.013, 5.439], [6.061, 4.93, 16.153], [4.47, 0.942, 7.953], [1.629, 1.103, 12.078], [0.477, 1.61, 8.097], [4.698, 9.013, 7.502], [1.615, 8.083, 7.288], [5.024, 4.526, 10.919], [10.209, 5.796, 9.557], [4.222, 6.594, 6.782], [0.206, 4.297, 11.664], [7.584, 3.759, 11.039], [10.227, 4.294, 7.439], [6.672, 10.283, 8.816], [4.357, 9.26, 11.502], [3.505, 2.544, 13.314], [5.058, 1.201, 6.436], [6.414, 4.235, 13.315], [3.952, 9.093, 6.038], [9.928, 10.3, 9.893], [4.401, 7.62, 5.502], [2.312, 8.982, 6.079], [0.42, 6.954, 7.216], [5.031, 8.36, 15.183], [8.428, 6.353, 7.714], [4.457, 3.32, 9.902], [5.656, 6.439, 7.525], [0.636, 8.289, 11.178], [4.059, 3.789, 8.377], [3.188, 1.528, 12.081], [3.416, 2.381, 10.712], [7.16, 3.207, 9.572], [4.502, 2.638, 5.986], [7.608, 0.792, 7.917], [0.862, 3.185, 7.914], [8.03, 2.126, 8.789], [7.042, 7.678, 11.109], [1.686, 7.843, 15.633], [0.862, 4.963, 10.346], [9.959, 5.845, 7.955], [2.048, 3.235, 6.813], [8.469, 8.427, 11.251], [10.395, 0.1, 8.35], [6.812, 7.253, 9.572], [1.39, 3.783, 9.34], [3.802, 5.15, 6.181], [4.254, 9.648, 9.942], [4.114, 0.19, 12.256], [8.996, 0.065, 7.488], [9.557, 4.786, 14.091], [4.486, 4.989, 16.453], [0.916, 9.347, 8.089], [10.496, 3.807, 13.172], [5.774, 2.4, 9.75], [5.845, 8.62, 11.722], [6.688, 1.162, 6.601], [1.993, 6.039, 10.788], [2.917, 7.122, 7.697], [6.952, 6.234, 11.851], [1.466, 3.976, 19.674], [10.248, 9.482, 22.992], [10.237, 4.539, 22.663], [7.294, -0.235, 27.785], [2.511, 5.161, 18.514], [9.707, 7.728, 18.244], [9.224, 5.542, 26.145], [4.409, 1.953, 23.658], [3.424, 2.713, 21.291], [10.488, 3.501, 25.404], [4.135, 0.83, 19.277], [3.38, 8.379, 16.577], [7.49, 4.771, 14.829], [7.413, 5.428, 22.199], [3.25, 0.706, 22.23], [5.777, 6.181, 23.321], [0.707, 1.885, 24.5], [5.822, 5.342, 26.655], [1.879, 3.081, 23.204], [6.143, 1.797, 24.869], [6.92, 7.875, 23.909], [4.135, 8.933, 26.613], [6.186, 9.273, 22.709], [10.882, 5.462, 24.723], [8.161, 7.12, 25.439], [4.307, 6.82, 24.48], [5.389, 1.208, 21.532], [1.579, 7.137, 22.867], [7.207, 4.343, 27.629], [5.094, 7.586, 21.99], [0.927, 7.043, 25.909], [6.054, 9.384, 26.595], [3.044, 7.499, 21.473], [9.71, 7.083, 23.951], [7.968, 2.208, 25.696], [8.192, 7.682, 21.516], [4.463, 9.93, 23.596], [6.865, 5.513, 24.915], [2.546, 2.005, 25.53], [7.211, 6.594, 19.203], [3.299, 0.077, 25.358], [6.62, 7.412, 26.765], [8.794, 4.684, 16.891], [10.346, 7.791, 21.821], [4.593, 4.44, 22.912], [6.94, -0.203, 24.978], [5.18, 3.629, 25.632], [8.231, 4.371, 20.302], [4.068, 6.073, 27.157], [3.427, 3.591, 24.596], [6.761, 2.846, 22.996], [9.436, 0.472, 21.809], [9.103, 8.799, 26.056], [10.447, 0.333, 25.5], [7.625, 0.071, 22.249], [9.459, 1.929, 27.734], [4.469, 8.712, 18.339], [2.395, 5.168, 25.123], [5.015, 0.819, 26.182], [1.016, 3.103, 21.318], [10.38, 2.38, 16.532], [8.736, 0.458, 26.616], [1.317, 0.721, 18.323], [10.736, 8.817, 24.888], [8.861, 3.584, 26.83], [9.612, 1.926, 23.281], [2.014, 0.335, 23.704], [1.337, 8.007, 20.497], [3.018, 7.201, 25.913], [2.013, 9.132, 25.661], [8.565, 3.589, 22.221], [1.413, 9.966, 19.79], [3.72, 4.68, 15.003], [3.176, 9.567, 21.05], [9.914, 6.304, 20.354], [0.912, 0.453, 14.537], [6.439, 0.178, 17.974], [8.201, 2.271, 18.26], [7.38, 6.822, 14.499], [1.402, 6.755, 13.228], [2.572, 2.53, 15.827], [10.633, 8.231, 16.96], [6.051, 9.512, 20.472], [10.191, 9.84, 16.648], [8.808, 2.959, 16.866], [9.827, 7.219, 15.667], [5.15, 2.936, 21.788], [1.701, 8.561, 17.961], [6.785, 8.317, 15.228], [5.285, 10.103, 19.039], [3.237, 6.2, 20.046], [3.277, 10.29, 16.259], [8.16, 6.154, 20.499], [5.804, 3.76, 20.501], [0.873, 6.023, 15.023], [7.421, 9.627, 14.417], [1.659, 0.885, 16.359], [7.283, 8.375, 16.817], [3.941, 4.078, 17.683], [7.783, 2.71, 15.459], [9.617, 2.399, 20.905], [1.391, 1.052, 21.208], [10.024, 9.685, 20.393], [1.29, 5.553, 16.93], [3.945, 6.442, 16.935]]}, "run_times": ["melt and quench of 2 cells with the learned potential PET-MAD, 64 runs (177 atoms): 2,389 to 5,946 s each on 4 vCPUs (AMD EPYC, Intel Xeon).", "r²SCAN relaxation, 128 runs (177 atoms): 175 to 1,146 s each on 16 vCPUs (AMD EPYC, Intel Xeon).", "HSE06 single point, 2 runs (177 atoms): 829 to 1,433 s each on 16 vCPUs (AMD EPYC, Intel Xeon)."]}